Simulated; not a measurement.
{"formula": "SiAsTe3", "space_group": "R-3", "property": "point defect", "of": {"defect": "I on Te's site"}, "method": {"name": "r²SCAN+rVV10 supercell at one k-point, searched from several starting structures in PBEsol, corrected for its size, and set against HSE06's band edges", "program": "VASP 6.6.1, with our DFT code for the band edges and the permittivity, and pydefect 0.10.1 for the correction", "known_error": "Twenty donors' levels were 0.15 eV from measured ones on average, but the seven deeper than 0.1 eV were 0.4 off and the worst 1.4; formation energies were 0.5 eV off for Schottky and Frenkel pairs, nearly all in halides, and a like calculation of neutral oxygen vacancies was 0.8 eV off."}, "notes": ["Charges from +1 to −1 were calculated, in a supercell of 50 atoms whose images lie 10.7 Å apart. There, at one mean-value k-point, away from Γ, VASP relaxed twelve defect structures with PBEsol, and then, with r²SCAN+rVV10, the best at each charge that the defect held. A relaxation stops, often at its first step in the second functional, once it is predicted to gain under 4 meV more in the first or 8 meV in the second, and that gain is counted. One that runs out of steps may have up to 50 meV left. The size correction (after Kumagai and Oba) uses a static permittivity of 12 to 66 by axis.", "I₂ is taken as no richer than at 1000 K and 1 bar, and all else is at 0 K.", "The remaining notes are on the crystal's structure and ground state.", "Without spin–orbit coupling, a narrow gap in r²SCAN+rVV10 of a compound of Sb, Te, Hg or Tl can be too wide as well as too narrow.", "With spin–orbit coupling a gap in r²SCAN+rVV10 is usually too narrow, so it needn't be nearer the real one than the gap without."], "caution": "Some of these results are doubtful; see the notes after them.", "structure": {"cell": {"a": 6.964, "c": 21.235}, "sites": [["Si", "6c", 0, 0, 0.0537], ["As", "6c", 0, 0, 0.3317], ["Te", "18f", 0.0026, 0.3488, 0.9127]], "relaxed_in": "r²SCAN+rVV10", "starting_structure": "a guess, made by putting other elements into another crystal's structure, and relaxing or resizing it with learned potentials"}, "values": {"host_band_gap_eV": 1.03, "stable_charges": [1, -1], "further_charges_may_be_stable": true, "transition_levels": [{"charges": "+1/-1", "above_valence_band_eV": 1.0, "below_conduction_band_eV": 0.03}], "formation_energy_with_fermi_level_at_valence_band_top_eV": {"+1": 0.8, "-1": 2.8}, "formation_energy_with_fermi_level_in_mid_gap_eV": 1.32, "growth_for_these_energies": {"favours_the_defect": "most", "chemical_potentials_from_elements_at_0_K_eV": {"I": -1.06, "Te": 0.0}, "in_equilibrium_with": ["I₂ gas at 1000 K and 1 bar", "elemental Te"]}}, "ground_state": {"method": "r²SCAN+rVV10", "program": "our DFT code", "energy_above_hull_meV_per_atom": 2, "magnetic_order": "none"}, "notes_on_the_results": {"notes": ["Aligned by the mean electrostatic potential, HSE06's valence-band top lies 0.15 eV below r²SCAN+rVV10's, and its conduction-band bottom 0.11 eV above r²SCAN+rVV10's, whose gap is 0.77 eV with the supercell's settings. These values leave out spin–orbit coupling, which narrows the ground state's gap by 0.11 eV. Unless it is said below, a deep level stays put while those edges move, so its depth changes by that edge's shift.", "The level (+1/−1) takes more than one electron at once, but there the charge 0 lies 0.03 eV higher by a hydrogen-like estimate, so near that a negative U isn't shown.", "At a charge of +1, it has 1 Si at 2.53 Å, where Te had 1 Si at 2.52 Å and 2 As at 2.90 to 2.97 Å (of which 2 As are now 3.33 to 3.40 Å away). At a charge of −1, it has 1 Si at 2.90 Å and 2 As at 2.95 to 3.16 Å, where Te had 1 Si at 2.52 Å and 2 As at 2.90 to 2.97 Å, and lies 0.5 Å off the site, and 2 Si atoms have moved 0.8 to 0.9 Å off their sites.", "These energies put the crystal 2 meV per atom above its competing phases of other formulas, which is within the functional's error, so it is taken as level with them, which narrows the chemical potentials' range or fixes them.", "At a charge of −1 at least one starting structure didn't settle, or rearranged the whole cell, and is left out.", "The level (+1/−1) lies so near the conduction-band bottom that the charge −1 may not be stable. Only the nearest neighbours are listed, so longer bonds may be left out."]}, "run_times": {"this_property": ["Our DFT code, r²SCAN single point, 2 runs (10 atoms): 8 s (50 k-points) and 16 s (162 k-points) on 4 vCPUs (AMD EPYC).", "Our DFT code, r²SCAN single point with band energies, 2 runs (10 atoms, 98 k-points): 9 s (bands at 89 k-points) and 10 s (bands at 67 k-points) on 16 vCPUs (AMD EPYC).", "Our DFT code, r²SCAN single point with band energies, 3 runs (10 atoms): from 6 s (81 k-points, bands at 4 k-points) to 18 s (98 k-points, bands at 45 k-points) on 4 vCPUs (AMD EPYC), summing to 37 s.", "Our DFT code, HSE06 single point with band energies (10 atoms, 4×4×4 k-mesh, bands at 2 k-points): 3.4 min on 16 vCPUs (Intel Xeon).", "Our DFT code, r²SCAN DFPT Γ-point phonons, permittivity and Born charges with their ground state (10 atoms, 98 k-points, further k-points of its own for the field's response): 1.9 min on 16 vCPUs (AMD EPYC).", "pydefect, finite-size charge corrections, 16 runs: 3 to 5 s each on 4 vCPUs (AMD EPYC), summing to 59 s.", "Its runs, timed or not, include those on the perfect crystal, and any on an element, but not those behind its hull of competing phases."]}}